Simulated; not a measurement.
{"formula": "NH4La(SO4)2", "space_group": "P2_1/m", "property": "electric field gradients and quadrupole couplings", "method": {"name": "r²SCAN", "program": "dft", "known_error": "In our tests on 74 crystals, 83 quadrupole couplings of various elements lay typically 10% from the measured ones, and within 25% four times in five, though small ones can be far off."}, "notes": ["The gradients are for atoms at rest. Vzz is the tensor's principal value of largest size. A coupling is the size of eQVzz/h, for the isotope's tabulated quadrupole moment Q (Stone, IAEA, INDC(NDS)-0833, 2021). A site's number counts its element's sites in the structure's order.", "Our tests had no ²H, and no ¹⁴N in a molecule. Where water or a CH₃, NH₃ or NH₄ group turns, a measured coupling is an average, and can be far smaller.", "The remaining notes are on the crystal's structure and ground state.", "The gap in r²SCAN is typically 20 to 30% too narrow, by our tests."], "caution": "Some of these results are doubtful; see the notes after them.", "values": {"sites": {"N": {"Vzz_1e21_V_per_m2": 0.74, "asymmetry": 0.84, "Vzz_axis": "towards a neighbouring H", "isotope": "14N", "quadrupole_coupling_size_MHz": 0.364, "highest_NQR_line_MHz": 0.35}, "H1": {"Vzz_1e21_V_per_m2": 3.18, "asymmetry": 0.0, "isotope": "2H", "quadrupole_coupling_size_MHz": 0.219, "highest_NQR_line_MHz": 0.165}, "H2": {"Vzz_1e21_V_per_m2": 2.67, "asymmetry": 0.01, "isotope": "2H", "quadrupole_coupling_size_MHz": 0.185, "highest_NQR_line_MHz": 0.139}, "H3": {"Vzz_1e21_V_per_m2": 3.16, "asymmetry": 0.0, "isotope": "2H", "quadrupole_coupling_size_MHz": 0.218, "highest_NQR_line_MHz": 0.164}, "La": {"Vzz_1e21_V_per_m2": 11.8, "asymmetry": 0.7, "isotope": "139La", "quadrupole_coupling_size_MHz": 58.9, "highest_NQR_line_MHz": 12.0}, "S1": {"Vzz_1e21_V_per_m2": 0.92, "asymmetry": 0.02, "isotope": "33S", "quadrupole_coupling_size_MHz": 1.54, "highest_NQR_line_MHz": 0.77}, "S2": {"Vzz_1e21_V_per_m2": -0.47, "asymmetry": 0.32, "isotope": "33S", "quadrupole_coupling_size_MHz": 0.783, "highest_NQR_line_MHz": 0.398}, "O1": {"Vzz_1e21_V_per_m2": 13.6, "asymmetry": 0.04, "isotope": "17O", "quadrupole_coupling_size_MHz": 8.42, "highest_NQR_line_MHz": 2.53}, "O2": {"Vzz_1e21_V_per_m2": 12.9, "asymmetry": 0.18, "isotope": "17O", "quadrupole_coupling_size_MHz": 7.97, "highest_NQR_line_MHz": 2.38}, "O3": {"Vzz_1e21_V_per_m2": 13.8, "asymmetry": 0.07, "isotope": "17O", "quadrupole_coupling_size_MHz": 8.55, "highest_NQR_line_MHz": 2.56}, "O4": {"Vzz_1e21_V_per_m2": 13.7, "asymmetry": 0.04, "isotope": "17O", "quadrupole_coupling_size_MHz": 8.47, "highest_NQR_line_MHz": 2.54}, "O5": {"Vzz_1e21_V_per_m2": 12.8, "asymmetry": 0.15, "isotope": "17O", "quadrupole_coupling_size_MHz": 7.92, "highest_NQR_line_MHz": 2.37}, "O6": {"Vzz_1e21_V_per_m2": 13.7, "asymmetry": 0.1, "isotope": "17O", "quadrupole_coupling_size_MHz": 8.51, "highest_NQR_line_MHz": 2.55}}}, "structure": {"cell": {"a": 7.118, "b": 5.442, "c": 9.283, "beta": 98.46}, "sites": [["N", "2e", 0.1899, 0.25, 0.2043], ["H", "2e", 0.182, 0.25, 0.3134], ["H", "2e", 0.3306, 0.25, 0.1886], ["H", "4f", 0.1221, 0.0982, 0.1571], ["La", "2e", 0.2992, 0.25, 0.726], ["S", "2e", 0.6943, 0.25, 0.0702], ["S", "2e", 0.7768, 0.25, 0.5675], ["O", "2e", 0.566, 0.25, 0.9316], ["O", "2e", 0.5866, 0.25, 0.1972], ["O", "2e", 0.5962, 0.25, 0.6276], ["O", "2e", 0.9364, 0.25, 0.6894], ["O", "4f", 0.1852, 0.5268, 0.9178], ["O", "4f", 0.2127, 0.5267, 0.521]], "relaxed_in": "r²SCAN", "starting_structure": "a calculated one from the Materials Project"}, "ground_state": {"method": "r²SCAN", "program": "dft", "energy_above_hull_meV_per_atom": 0, "magnetic_order": "none"}, "notes_on_the_results": {"notes": ["By Löwdin's projections, N's p orbital along the axis of Vzz holds 1.39 electrons, and the two across it 1.41 each on average. These counts move charge from anions to cations, so they compare only between sites with like neighbours, and to about 0.03 electron. In our tests an imbalance of under 0.2 electron followed the gradient poorly.", "Where the asymmetry is near 1, Vzz's sign and axis say little."]}, "run_times": {"this_property": ["r²SCAN single point with electric field gradients (32 atoms, 120 k-points): 13 s on 16 vCPUs (AMD EPYC).", "r²SCAN single point (32 atoms, 120 k-points): 16 s on 16 vCPUs (AMD EPYC).", "Together these used 7.7 vCPU-minutes."]}}